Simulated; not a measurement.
{"formula": "LaBi3", "space_group": "Cmcm", "property": "Bader charges", "method": {"name": "r²SCAN+rVV10, with Bader's analysis of the density", "program": "our DFT code", "known_error": "In our tests on over 100 crystals, our DFT code's and VASP's mean charges of an element differed by 0.01 e in the median, and by about 0.3 e at most, in perchlorates, where our DFT code's match a calculation with all the electrons."}, "notes": ["Sites are numbered by element in the order of the structure's list, and are given only where an element's atoms differ by 0.05 e or more.", "A Bader charge is not an oxidation state: in a salt it's usually smaller, and in an alloy it also counts how the atoms share the space.", "Our own script averages the atoms' charges, and gives any maximum of the density on a bond between two like atoms of a non-metal or metalloid to those atoms.", "Electrons between the atoms, as in an electride, count as an atom's unless the density has a maximum there.", "The values leave out spin–orbit coupling."], "caution": "The crystal's structure or ground state is in some doubt; see the notes after the results.", "values": {"mean_charges_e": {"La": 1.39, "Bi": -0.46}, "charges_of_unlike_sites_e": {"Bi1": -0.95, "Bi2": -0.2, "Bi3": -0.23}, "mean_basin_volumes_Å3": {"La": 24.5, "Bi": 35.0}}, "structure": {"cell": {"a": 4.668, "b": 23.738, "c": 4.679}, "sites": [["La", "4c", 0, 0.0726, 0.25], ["Bi", "4c", 0, 0.4462, 0.25], ["Bi", "4c", 0, 0.6822, 0.25], ["Bi", "4c", 0, 0.8177, 0.25]], "relaxed_in": "r²SCAN+rVV10", "starting_structure": "a calculated one from the Alexandria database"}, "ground_state": {"method": "r²SCAN+rVV10", "program": "our DFT code", "energy_above_hull_meV_per_atom": 75, "magnetic_order": "none"}, "notes_on_the_results": {"notes": ["The remaining notes are on the crystal's structure and ground state.", "Another structure of this formula, one from the Materials Project in space group Pm-3m, lies 47 meV per atom below the crystal."]}, "run_times": {"this_property": ["Our DFT code, r²SCAN+rVV10 single point with Bader charges (8 atoms, 432 k-points): 13 s on 16 vCPUs (Intel Xeon)."]}}